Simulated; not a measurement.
{"formula": "VO(SeO3)", "space_group": "P2_1/c", "property": "vacancy", "of": {"defect": "V vacancy", "charge": 0}, "method": {"name": "r²SCAN+U (U = 1 eV on V) supercell, relaxed in a fixed cell", "program": "dft", "known_error": ""}, "notes": ["It is in a ferromagnetic supercell of 96 atoms that repeats every 10.4 Å.", "With a U, the energy of elemental V has a shift that is fitted to measured formation enthalpies.", "In the compound the chemical potential of V is at most its element's, and wherever it is lower, the vacancy costs less by as much.", "Only the neutral defect was calculated, though in a crystal with a gap a charged one may cost less.", "The remaining notes are on the crystal's structure and ground state.", "r²SCAN+U can choose the wrong magnetic order, or give one to a crystal that really has none.", "A U can give moments to a compound with one d electron that really has none, as it does the metal SrVO₃, and VO₂, whose ions really pair."], "caution": "The crystal's structure or ground state is in some doubt; see the notes after the results.", "structure": {"cell": {"a": 3.958, "b": 9.815, "c": 8.063, "beta": 98.71}, "sites": [["V", "4e", 0.0284, 0.0039, 0.3051], ["Se", "4e", 0.1896, 0.7095, 0.5309], ["O", "4e", 0.0169, 0.1293, 0.5035], ["O", "4e", 0.1113, 0.1154, 0.8944], ["O", "4e", 0.1253, 0.6646, 0.3258], ["O", "4e", 0.4355, 0.5063, 0.805]], "relaxed_in": "r²SCAN+U (U = 1 eV on V)", "starting_structure": "a calculated one from the Materials Project"}, "values": {"formation_energy_with_its_atom_put_in_its_element_eV": 8.56, "element_as": "V's fitted energy", "change_of_net_moment_muB": -5.0}, "ground_state": {"method": "r²SCAN+U", "program": "dft", "energy_above_hull_meV_per_atom": 8, "magnetic_order": "ferromagnetic", "kind_of_order_is_decided_in_this_method": false}, "notes_on_the_results": {"notes": ["Relaxing moves the nearest atom, O, by 0.78 Å outwards. The distances that shorten by 0.4 Å or more, to under 3.6 Å, are 1 O–V from 2.35 to 1.62 Å, 1 O–Se from 4.29 to 3.60 Å, 1 O–O from 3.52 to 3.03 Å, 1 O–O from 3.57 to 3.15 Å, 1 O–O from 4.22 to 3.22 Å, 1 O–O from 3.96 to 3.30 Å and 1 more, which may include new bonds.", "The crystal's gap in r²SCAN+U is 1.71 eV, and the vacancy leaves 8.0 empty states in it, about 1.1 eV above the valence band (from 0.8 to 1.3 eV in this cell). Further empty levels lie down to about 0.2 eV under the conduction band.", "If V's charge in the crystal is +4, as was assumed, its vacancy leaves four holes. A U can hold them on single atoms, so relaxations were started with them on chosen atoms, and with none chosen. In the lowest, they go mainly to 1 V at 3.2 Å, 2 V at 4.0 Å and 1 V at 4.9 Å from the empty site. The moment within those atoms' spheres is 0.0 μB, against 0.7 in the crystal. Of the three starts, one ended in that state. The start on 1 V at 3.2 Å, 2 V at 4.0 Å and 1 V at 4.5 Å ended with them on 1 V at 3.2 Å, 1 V at 4.0 Å, 1 V at 4.5 Å and 1 V at 4.9 Å, at about the same energy, and with a net moment of 9.0 μB in the cell against the lowest's 11.0. The start on 1 V at 3.2 Å, 1 V at 4.0 Å, 1 V at 4.5 Å and 1 V at 5.0 Å ended with them on 1 V at 3.2 Å, 1 V at 4.0 Å, 1 V at 4.5 Å and 1 V at 4.9 Å, 0.02 eV higher. No start put a lone hole on a single anion. Other placements may be lower.", "A learned potential (PET-OMat) gave DFT its first guess. It also pushed the atoms around this vacancy to look for other minima, and the lowest that it reached in that way led DFT to a higher form. Five further starting structures for DFT had a new bond or two between the vacancy's anions, or one anion moved into the empty site. Those gave no clearly lower form. Also relaxed: the same site from a pushed guess, 0.50 eV higher (its largest move is O's 1.45 Å and its shortest new contact is O–O at 1.26 Å); the same site from a starting structure with bonded anions, 0.78 eV higher (its largest move is O's 1.09 Å and its shortest new contact is O–O at 1.25 Å); the same site from a starting structure with an anion in the empty site, 1.23 eV higher (its largest move is Se's 1.33 Å and its shortest new contact is O–O at 1.28 Å); the same site from a starting structure with an anion in the empty site, 2.03 eV higher.", "The remaining notes are on the crystal's structure and ground state.", "The magnetic order is undecided, since the lowest states are too close to rank with confidence.", "The gap depends on the order: in r²SCAN+U and on the same k-points, another state, with opposed spins and no net moment, has a gap that is 0.18 eV wider."]}, "run_times": {"this_property": ["The learned potential PET-OMat, relaxations of a supercell with a vacancy (95 atoms, 1 defect position): 7.3 min on 16 vCPUs (AMD EPYC).", "r²SCAN+U relaxation in a fixed cell, 26 runs (6 k-points, spin-polarised): from 4.5 min (95 atoms, 12 steps) to 22 min (95 atoms, 22 steps) on 16 vCPUs (Intel Xeon), summing to 4.7 h.", "r²SCAN+U single point (24 atoms, 24 k-points, spin-polarised): 86 s on 4 vCPUs (Intel Xeon).", "r²SCAN+U single point, 3 runs (spin-polarised): from 18 s (24 atoms, 64 k-points) to 4.3 min (95 atoms, 16 k-points) on 16 vCPUs (Intel Xeon), summing to 8.3 min.", "Together these used 80 vCPU-hours.", "Its runs, timed or not, include those on the perfect crystal, but not any shared ones behind its element's energy."]}}